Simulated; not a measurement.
{"formula": "Sc2MgAl", "space_group": "P4/mmm", "property": "optical response and colour of a metal", "method": {"name": "r²SCAN", "program": "dft", "known_error": "In our tests on 21 metals, its reflectance near 633 nm missed the measured one by 4 percentage points in the median, but by 19 to 28 in copper, TiN and AuAl₂, and in an earlier test by 38 in VN."}, "notes": ["The spectrum is that of independent particles, without local fields or spin–orbit coupling. The free electrons' damping isn't calculated, but taken as 0.1 eV. The transitions between bands are smeared by 0.1 eV, and their lifetimes, which would smooth peaks and dips, are left out.", "A reflectance is a flat surface's at normal incidence, and the colour is that of its mirror reflection in daylight. They and ε are means over polarisations. The film is free-standing and has that mean ε, and the sunlight is AM1.5G. The sphere is far smaller than the wavelength, and a value for a range is a mean over photon energy.", "The lowest plasmon is taken as the first energy at which ε₁ rises through zero with an ε₂ under 2, or under 5 if that zero is sharp. The strongest peak of energy loss can lie far higher. Over 8 eV ε₁ often grazes zero, so the plasmon can be many eV wide, and another zero could have counted. Its energy hasn't been tested against measurement."], "structure": {"cell": {"a": 3.463, "c": 7.031}, "sites": [["Sc", "2g", 0, 0, 0.2636], ["Mg", "1c", 0.5, 0.5, 0], ["Al", "1d", 0.5, 0.5, 0.5]], "relaxed_in": "r²SCAN", "starting_structure": "a calculated one from the Alexandria database"}, "values": {"unscreened_plasma_energy_of_free_electrons_eV": 3.36, "polarisation_of_plasmon_and_onset": "none, as they are those of the mean ε", "lowest_plasmon_eV": 13.15, "interband_onset_eV": null, "reflectance_percent": {"450 nm": 56, "550 nm": 60, "633 nm": 59, "650 nm": 59}, "permittivity_at_633_nm": {"ε1": -3.9, "ε2": 22}, "interband_ε2": {"0.5 eV": 24, "0.75 eV": 20, "1 eV": 29, "1.25 eV": 30, "1.5 eV": 37, "2 eV": 22, "3 eV": 9.5, "5 eV": 8.1}, "plasmonic_quality_−ε1/ε2_at_633_nm": 0.18, "colour_CIELAB": {"L*": 82, "a*": -2, "b*": 2, "C*": 3}, "sunlight_absorbed_by_an_opaque_piece_percent": 41, "daylight_through_a_10_nm_film_percent": 23, "width_of_hyperbolic_range_eV": 0.0, "absorption_of_a_small_sphere_in_water_um2_per_um3": {"400 to 700 nm": 19, "700 to 1350 nm": 4.1}, "mean_interband_ε2_from_800_to_2500_nm": 28}, "ground_state": {"method": "r²SCAN", "program": "dft", "energy_above_hull_meV_per_atom": 27, "magnetic_order": "none"}, "notes_on_the_results": {"notes": ["The mean ε₁ first rises through zero at 0.66 eV, but with an ε₂ of 23 that is too damped to count as a plasmon. The lowest zero that is sharp, or has little loss, is the plasmon at 13.15 eV.", "Up to 8 eV, the mean ε₂ of the transitions between bands has local peaks of 37 at 1.4 eV and 11 at 5.8 eV. It is already over 1 at 0.3 eV, the lowest energy that is looked at, so no onset is given. A clear window, in which it stays under 1 just above the plasmon, is looked for only where the plasmon lies under 5 eV.", "Between 0.5 and 5 eV, a small sphere of it in water absorbs with its most prominent peak at 3.56 eV, where its cross-section for each volume is 61 μm² per μm³ and ε is −1.1 + 4.5i for the polarisation that absorbs most. The sphere's plasmon needs ε₁ near −3.5 and a small ε₂.", "From 3.68 eV to 4.17 eV, ε₁ is negative for one polarisation and positive for another, and that is the widest of several such stretches. But to count as hyperbolic it has to be larger in size than ε₂ in both, and no such range is 0.05 eV wide. Within that stretch it comes nearest at 3.84 eV, where ε is −1.9 + 5.5i across c and 1.5 + 5.7i along c.", "The remaining notes are on the crystal's structure and ground state.", "The crystal lies 27 meV per atom above another structure of this formula, one from the Materials Project in space group Fm-3m."]}, "run_times": {"this_property": ["r²SCAN single point with independent-particle optics (4 atoms, 726 k-points, 363-point k-mesh for the optics, 54 bands, k·p interpolation between the k-points): 31 s on 4 vCPUs (Intel Xeon)."]}}